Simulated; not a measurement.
{"formula": "Cs2ThBr4Cl2", "space_group": "C2/m", "property": "effective masses", "method": {"name": "r²SCAN+rVV10 without spin–orbit coupling or phonons, as the bare bands' conductivity masses, averaged over each edge's carriers at 300 K", "program": "The DFT code and BoltzTraP2 26.3.1"}, "notes": ["A carrier's mass is the harmonic mean over directions.", "The distance to the next band is the least at one k-point, among the states within 0.1 eV of the edge.", "A density-of-states mass gives the effective density of states at 300 K, and can lie under the conductivity mass where a band isn't parabolic.", "Values are capped at 50 mₑ. A heavier mass is only rough, and the interpolation's noise can make it far too light.", "In reality an actinide's 5f bands are much changed by spin–orbit coupling and by correlation, which are left out, so the figures for any edge that is made of them are only a rough guide.", "Coordinates of k are in the reciprocal axes of the conventional cell.", "The remaining notes are on the crystal's structure and ground state.", "The gap of a halide in r²SCAN+rVV10 is typically 25 to 35% too narrow, by our tests."], "caution": "Some of these results are doubtful; see the notes after them.", "structure": {"cell": {"a": 13.338, "b": 7.813, "c": 7.875, "beta": 126.5}, "sites": [["Cs", "4i", 0.2493, 0, 0.7598], ["Th", "2a", 0, 0, 0], ["Br", "8j", 0.0119, 0.2564, 0.2673], ["Cl", "4i", 0.2477, 0, 0.2244]], "relaxed_in": "r²SCAN+rVV10", "starting_structure": "a calculated one, made by putting other elements into a structure from the Materials Project or the Crystallography Open Database and relaxing it with the learned potential PET-OMat"}, "values": {"electron_mass_mₑ": "over 50", "electron_masses_by_direction_mₑ": {"along b": "over 50", "at 11° from [10−1]": "over 50", "at 24° from the normal to the bc plane": "over 50"}, "electron_density_of_states_mass_mₑ": 20, "effective_density_of_conduction_states_at_300_K_per_cm3": 2.2e+21, "conduction_bottom_at": "Γ", "distance_to_the_next_conduction_band_eV": 0.15, "hole_mass_mₑ": 1.7, "hole_masses_by_direction_mₑ": {"along b": 1.1, "along c": 1.2, "normal to the bc plane": "over 50"}, "hole_density_of_states_mass_mₑ": 3.3, "effective_density_of_valence_states_at_300_K_per_cm3": 1.5e+20, "valence_top_at": "Γ", "distance_to_the_next_valence_band_eV": 0.2}, "ground_state": {"method": "r²SCAN+rVV10", "program": "dft", "energy_above_hull_meV_per_atom": 14, "magnetic_order": "none"}, "notes_on_the_results": {"notes": ["Electrons, whose edge lies at Γ: 89 mₑ along b, 96 at 11° from [10−1] and 120 at 24° from the normal to the bc plane, with a harmonic mean of 100. Their density-of-states mass, with all bands and valleys, is 19.5 mₑ. At the edge's own wavevector, the next band lies 0.15 eV higher. Among the states within 0.1 eV of the edge, that vertical distance is no smaller.", "Holes, whose edge lies at Γ: 1.12 mₑ along b, 1.20 along c and 170 normal to the bc plane, with a harmonic mean of 1.74. Their density-of-states mass, with all bands and valleys, is 3.32 mₑ. At the edge's own wavevector, the next band lies 0.28 eV lower. Among the states within 0.1 eV of the edge, that vertical distance falls to about 0.20 eV.", "With spin–orbit coupling the conduction bottom is at a point near k = (0.17, 0, 0.08), so the electrons' masses may differ from these."], "on_the_method": {"known_error": "We have no test on bands as narrow as its electrons', whose masses depend strongly on the functional, and whose real carriers often hop as small polarons."}}, "run_times": {"this_property": ["r²SCAN+rVV10 single point with band energies, 5 runs (9 atoms, 3×3×3 k-mesh): from 15 s (bands at 52 k-points) to 20 s (bands at 282 k-points) on 16 vCPUs (Intel Xeon), summing to 88 s.", "BoltzTraP2, band interpolation and Boltzmann transport (9 atoms, 15 bands, 559 irreducible k-points): 10 s on 4 vCPUs (Intel Xeon).", "Together these used 24 vCPU-minutes."]}}